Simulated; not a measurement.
{"material": "Mo(110) on Mo₂C(110) (ζ-Fe₂N structure)", "family": "metal films on conducting carbides and nitrides", "design": {"metal": "Mo(110)", "substrate": "Mo2C(110)"}, "interface": "Mo(110) on Mo₂C(110) (ζ-Fe₂N structure)", "metal_structure": "bcc", "model": "A clean film on a clean face, at 0 K. It is strained to a common cell with at least six of its atoms to a layer, and never to a smaller one or a multiple of that, even where the two lattices match, so it usually meets the face at many different sites. The work of adhesion is the work to part them, or twice the metal's surface energy if that is less. The contact angle follows from it by the Young–Dupré equation.", "method": "r²SCAN+rVV10 with PAW at 450 eV, in the DFT code. The learned potential PET-MAD searched for the face's reconstruction and the film's placing, and DFT relaxed the lowest that it found, with the ceramic's lower half held and the film's outer layers rigid. There is no dipole correction. Each material's crystal and surface energy, and an insulator's band edges, were calculated once beforehand, and aren't among this design's timed runs.", "check_against_measurements": {"summary": "The work of adhesion was compared with published wetting, mostly read at second hand (Samsonov 1980, Xiao 1996, Nicholas 1998, Frage 2002, and others). Nearly all is of liquid drops, whose works were divided by 0.78, the median ratio of the liquids' measured tensions to the calculated surface energies. Only six pairs on these crystals were scored, too few for a verdict. Changes between Ag, Cu, Co and Ni on TiN were 0.89 J/m² off, against 1.68 for predicting none. The one change of substrate was 2.7 J/m² off, against a single doubtful angle for Co on ZrN, so the least change is supported only for a change of metal. On TiN and TiC, Ag, Cu, Co and Sn came out 0.5 to 1.2 J/m² too high. Pairs that reacted in the laboratory or were disputed were left out, though some are allowed here, such as Co on TiC. The angle was not scored, and the height is unchecked. Those six are all on the rock salt structure. Two that were found later, Cu on Mo₂C and Ag on Ti₂SnC, were missed by 0.1 and 0.2 J/m². The second was calculated to wet fully, so its value is just twice silver's surface energy. The other structures are unchecked, as are films of Sb, Bi and compounds.", "properties": {"work of adhesion": {"bar": "missed, with an error in a change of 1.30 J/m² where at most 0.45 was allowed, on 4 independent changes where 8 were needed", "least_change_taken_as_resolved": "1.5 J/m²"}}}, "work_of_adhesion_J_per_m2": 4.59, "work_to_part_J_per_m2": 4.59, "work_to_part_before_sides_relax_J_per_m2": 6.01, "work_to_part_by_PET_MAD_J_per_m2": 4.04, "given_back_as_sides_relax_J_per_m2": {"film": 0.85, "ceramic": 0.56}, "contact_angle_degrees": 69, "metal_surface_energy_J_per_m2": 3.37, "ceramic_surface_energy_mean_of_both_faces_J_per_m2": 3.33, "first_layer_above_highest_ceramic_atom_angstrom": 1.93, "first_layer_to_nearest_ceramic_atom": {"Mo–Mo": {"least_angstrom": 2.48, "mean_angstrom": 2.69, "film_atoms": 6, "film_atoms_near_the_least": 5, "near_means_within_angstrom": 0.35}, "Mo–C": {"least_angstrom": 2.17, "mean_angstrom": 3.27, "film_atoms": 6, "film_atoms_near_the_least": 1, "near_means_within_angstrom": 0.35}}, "in_the_top_angstrom_of_a_cell_of_the_bare_face": "4 Mo and 2 C", "area_angstrom2": 39.8, "film_principal_strains": [-0.0046, -0.0454], "angle_as_laid_between_film_shortest_in_plane_bond_and_face_shortest_repeat_degrees": 0.0, "k_mesh": [5, 3, 1], "crystals": ["Mo₂C is indexed in Pbcn, with a = 4.718 Å, b = 6.040 Å, c = 5.197 Å, as DFT relaxed it. It started from the Materials Project's entry mp-1552, which PET-MAD relaxed first."], "structure_relaxed_by_PET_MAD": {"cell_angstrom": [[0.0, 5.197, 0.0], [-7.664, 0.0, 0.0], [0.0, 0.0, 29.791]], "elements": ["Mo", "Mo", "Mo", "Mo", "C", "C", "C", "C", "Mo", "Mo", "Mo", "Mo", "Mo", "Mo", "Mo", "Mo", "C", "C", "C", "C", "Mo", "Mo", "Mo", "Mo", "Mo", "Mo", "Mo", "Mo", "C", "C", "C", "C", "Mo", "Mo", "Mo", "Mo", "Mo", "Mo", "Mo", "Mo", "Mo", "Mo", "Mo", "Mo", "Mo", "Mo", "Mo", "Mo", "Mo", "Mo", "Mo", "Mo", "Mo", "Mo", "Mo", "Mo", "Mo", "Mo", "Mo", "Mo"], "positions_angstrom": [[-3.366, 2.209, 5.5], [-7.199, 0.388, 5.5], [-0.824, 3.112, 6.356], [-4.656, 4.683, 6.356], [-2.696, 4.009, 5.951], [-6.528, 3.788, 5.952], [-0.053, 1.306, 7.166], [-3.885, 1.293, 7.166], [-1.97, 0.374, 7.127], [-5.802, 2.224, 7.127], [-6.932, 4.766, 8.102], [-3.101, 3.03, 8.102], [-0.57, 2.206, 8.992], [-4.404, 0.393, 8.992], [-5.556, 3.013, 9.909], [-1.724, 4.783, 9.909], [-7.485, 3.898, 9.95], [-3.652, 3.898, 9.95], [-4.807, 1.294, 10.859], [-0.983, 1.289, 10.876], [-6.737, 0.407, 10.911], [-2.904, 2.191, 10.896], [-4.039, 4.792, 11.825], [-0.219, 2.991, 11.804], [-5.289, 2.214, 12.69], [-1.52, 0.451, 12.759], [-6.422, 4.83, 13.583], [-2.603, 3.047, 13.682], [-4.51, 3.944, 13.704], [-0.681, 3.904, 13.622], [-1.941, 1.345, 14.681], [-5.763, 1.256, 14.553], [-7.626, 2.195, 14.663], [-3.847, 0.42, 14.882], [-1.021, 4.822, 15.453], [-5.026, 2.93, 15.419], [-2.158, -0.096, 17.663], [-2.132, 2.304, 16.586], [-4.572, 1.617, 17.636], [-7.186, 0.841, 17.48], [-4.633, -0.946, 17.614], [-7.187, 3.427, 17.406], [-0.778, -0.96, 19.774], [-0.786, 1.672, 19.688], [-3.34, 0.768, 19.815], [-5.921, -0.1, 19.807], [-3.323, 3.335, 19.815], [-5.924, 2.509, 19.805], [-2.07, -0.099, 22.068], [-2.07, 2.5, 22.068], [-4.624, 1.633, 22.068], [-7.179, 0.767, 22.068], [-4.624, -0.965, 22.068], [-7.179, 3.366, 22.068], [-0.792, -0.966, 24.291], [-0.792, 1.633, 24.291], [-3.347, 0.767, 24.291], [-5.902, -0.099, 24.291], [-3.347, 3.366, 24.291], [-5.902, 2.5, 24.291]]}, "structure_relaxed_by_DFT": {"cell_angstrom": [[0.0, 5.197, 0.0], [-7.664, 0.0, 0.0], [0.0, 0.0, 29.791]], "elements": ["Mo", "Mo", "Mo", "Mo", "C", "C", "C", "C", "Mo", "Mo", "Mo", "Mo", "Mo", "Mo", "Mo", "Mo", "C", "C", "C", "C", "Mo", "Mo", "Mo", "Mo", "Mo", "Mo", "Mo", "Mo", "C", "C", "C", "C", "Mo", "Mo", "Mo", "Mo", "Mo", "Mo", "Mo", "Mo", "Mo", "Mo", "Mo", "Mo", "Mo", "Mo", "Mo", "Mo", "Mo", "Mo", "Mo", "Mo", "Mo", "Mo", "Mo", "Mo", "Mo", "Mo", "Mo", "Mo"], "positions_angstrom": [[-3.366, 2.209, 5.5], [-7.199, 0.388, 5.5], [-0.824, 3.112, 6.356], [-4.656, 4.683, 6.356], [-2.696, 4.009, 5.951], [-6.528, 3.788, 5.952], [-0.053, 1.306, 7.166], [-3.885, 1.293, 7.166], [-1.97, 0.374, 7.127], [-5.802, 2.224, 7.127], [-6.932, 4.766, 8.102], [-3.101, 3.03, 8.102], [-0.57, 2.206, 8.992], [-4.404, 0.393, 8.992], [-5.556, 3.013, 9.909], [-1.724, 4.783, 9.909], [-7.485, 3.898, 9.95], [-3.652, 3.898, 9.95], [-4.805, 1.286, 10.863], [-0.987, 1.291, 10.878], [-6.744, 0.426, 10.884], [-2.919, 2.184, 10.893], [-4.045, 4.784, 11.828], [-0.228, 3.002, 11.788], [-5.327, 2.213, 12.675], [-1.542, 0.447, 12.74], [-6.482, 4.822, 13.562], [-2.653, 3.019, 13.657], [-4.562, 3.952, 13.7], [-0.736, 3.872, 13.602], [-1.972, 1.341, 14.668], [-5.802, 1.246, 14.528], [-7.678, 2.166, 14.644], [-3.882, 0.428, 14.848], [-1.036, 4.813, 15.422], [-5.088, 2.91, 15.402], [-2.187, -0.11, 17.6], [-2.134, 2.328, 16.591], [-4.58, 1.605, 17.585], [-7.14, 0.804, 17.399], [-4.651, -0.945, 17.568], [-7.195, 3.408, 17.34], [-0.79, -0.972, 19.693], [-0.79, 1.653, 19.616], [-3.339, 0.778, 19.75], [-5.923, -0.086, 19.752], [-3.338, 3.348, 19.74], [-5.922, 2.517, 19.747], [-2.074, -0.095, 21.993], [-2.074, 2.504, 21.993], [-4.628, 1.638, 21.993], [-7.183, 0.771, 21.993], [-4.628, -0.961, 21.993], [-7.183, 3.37, 21.993], [-0.796, -0.961, 24.216], [-0.796, 1.637, 24.216], [-3.351, 0.771, 24.216], [-5.906, -0.095, 24.216], [-3.351, 3.37, 24.216], [-5.906, 2.504, 24.216]]}, "run_times": ["search of a film's placings with PET-MAD (60 atoms): 39 s on 16 vCPUs (AMD EPYC).", "r²SCAN+rVV10 relaxation of a slab, 5 runs (24 to 60 atoms): 25 to 316 s each on 16 vCPUs (AMD EPYC, Intel Xeon)."]}